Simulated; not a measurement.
{"formula": "NbVO5", "space_group": "Pnma", "property": "electric field gradients and quadrupole couplings", "method": {"name": "r²SCAN", "program": "dft", "known_error": "In our tests on 74 crystals, 83 quadrupole couplings of various elements lay typically 10% from the measured ones, and within 25% four times in five, though small ones can be far off."}, "notes": ["The gradients are for atoms at rest. Vzz is the tensor's principal value of largest size. A coupling is the size of eQVzz/h, for the isotope's tabulated quadrupole moment Q (Stone, IAEA, INDC(NDS)-0833, 2021). A site's number counts its element's sites in the structure's order.", "The remaining notes are on the crystal's structure and ground state.", "In our tests on thirteen oxides of pentavalent V, the gap in r²SCAN was from 13% narrower than the measured one to 30% wider, and more often wider."], "values": {"sites": {"Nb": {"Vzz_1e21_V_per_m2": 0.58, "asymmetry": 0.53, "Vzz_axis": "along c", "isotope": "93Nb", "quadrupole_coupling_size_MHz": 4.49, "highest_NQR_line_MHz": 0.732}, "V": {"Vzz_1e21_V_per_m2": -1.02, "asymmetry": 0.49, "isotope": "51V", "quadrupole_coupling_size_MHz": 1.29, "highest_NQR_line_MHz": 0.269}, "O1": {"Vzz_1e21_V_per_m2": 1.23, "asymmetry": 0.72, "isotope": "17O", "quadrupole_coupling_size_MHz": 0.762, "highest_NQR_line_MHz": 0.211}, "O2": {"Vzz_1e21_V_per_m2": 3.27, "asymmetry": 0.23, "isotope": "17O", "quadrupole_coupling_size_MHz": 2.02, "highest_NQR_line_MHz": 0.601}, "O3": {"Vzz_1e21_V_per_m2": 2.98, "asymmetry": 0.57, "isotope": "17O", "quadrupole_coupling_size_MHz": 1.84, "highest_NQR_line_MHz": 0.523}, "O4": {"Vzz_1e21_V_per_m2": 3.02, "asymmetry": 0.31, "isotope": "17O", "quadrupole_coupling_size_MHz": 1.87, "highest_NQR_line_MHz": 0.55}}}, "structure": {"cell": {"a": 11.902, "b": 5.557, "c": 6.981}, "sites": [["Nb", "4c", 0.0588, 0.25, 0.1564], ["V", "4c", 0.346, 0.25, 0.9706], ["O", "4a", 0, 0, 0], ["O", "4c", 0.2045, 0.25, 0.0285], ["O", "4c", 0.4233, 0.25, 0.1776], ["O", "8d", 0.1237, 0.5011, 0.3426]], "relaxed_in": "r²SCAN", "starting_structure": "a calculated one from the Materials Cloud three-dimensional crystals database, as copied in the data set Massive Atomic Diversity"}, "ground_state": {"method": "r²SCAN", "program": "dft", "energy_above_hull_meV_per_atom": 0, "magnetic_order": "none"}, "notes_on_the_results": {"notes": ["By Löwdin's projections, Nb's d orbitals hold 2.93 electrons, and dxy + dx²−y² − (dxz + dyz)/2 − dz² is +0.01, with z along the axis of Vzz. These counts move charge from anions to cations, so they compare only between sites with like neighbours, and to about 0.03 electron. A positive imbalance makes Vzz more positive, but uneven p orbitals, which aren't counted, often outweigh it."]}, "run_times": {"this_property": ["r²SCAN single point with electric field gradients (28 atoms, 80 k-points): 8 s on 16 vCPUs (AMD EPYC).", "r²SCAN single point (28 atoms, 80 k-points): 21 s on 16 vCPUs (Intel Xeon).", "Together these used 7.7 vCPU-minutes."]}}